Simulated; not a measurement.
{"formula": "Ca2PtGe3", "space_group": "Fmmm", "property": "electric field gradients and quadrupole couplings", "method": {"name": "r²SCAN", "program": "dft", "known_error": "These runs use's own PAW data, which differ from the ground state's."}, "notes": ["The gradients are for atoms at rest. Vzz is the tensor's principal value of largest size. A coupling is the size of eQVzz/h, for the isotope's tabulated quadrupole moment Q (Stone, IAEA, INDC(NDS)-0833, 2021). A site's number counts its element's sites in the structure's order.", "Spin–orbit coupling is left out, which can move the gradients at and beside Pt. In our tests it moved some heavy elements' by next to nothing, and Bi's in Bi₂Se₃ by over half.", "We haven't compared a gradient at Pt with measurement, so the known error doesn't cover it."], "caution": "Some of these results are doubtful; see the notes after them.", "structure": {"cell": {"a": 8.436, "b": 8.592, "c": 14.608}, "sites": [["Ca", "8f", 0.25, 0.25, 0.25], ["Ca", "8h", 0, 0.2426, 0], ["Pt", "8i", 0, 0, 0.167], ["Ge", "8i", 0, 0, 0.3323], ["Ge", "16n", 0.249, 0, 0.084]], "relaxed_in": "r²SCAN", "starting_structure": "a calculated one from the Alexandria database"}, "values": {"sites": {"Ca1": {"Vzz_1e21_V_per_m2": 1.12, "asymmetry": 0.41, "isotope": "43Ca", "quadrupole_coupling_size_MHz": 1.11, "highest_NQR_line_MHz": 0.233}, "Ca2": {"Vzz_1e21_V_per_m2": 0.84, "asymmetry": 0.61, "isotope": "43Ca", "quadrupole_coupling_size_MHz": 0.826, "highest_NQR_line_MHz": 0.17}, "Pt": {"Vzz_1e21_V_per_m2": 31.6, "asymmetry": 0.02, "Vzz_axis": "along b"}, "Ge1": {"Vzz_1e21_V_per_m2": -5.79, "asymmetry": 0.34, "isotope": "73Ge", "quadrupole_coupling_size_MHz": 27.4, "highest_NQR_line_MHz": 4.53}, "Ge2": {"Vzz_1e21_V_per_m2": -4.72, "asymmetry": 0.91, "isotope": "73Ge", "quadrupole_coupling_size_MHz": 22.4, "highest_NQR_line_MHz": 3.46}}}, "ground_state": {"method": "r²SCAN", "program": "dft", "energy_above_hull_meV_per_atom": 11, "magnetic_order": "none"}, "notes_on_the_results": {"notes": ["By Löwdin's projections in the DFT code, Pt's d orbitals hold 9.09 electrons, and dxy + dx²−y² − (dxz + dyz)/2 − dz² is −0.14, with z along the axis of Vzz. These counts move charge from anions to cations, so they compare only between sites with like neighbours, and to about 0.03 electron. A positive imbalance makes Vzz more positive, but uneven p orbitals, which aren't counted, often outweigh it.", "The gradient at Pt is what is left of large parts that cancel.", "At Ca1, Ca2, Ge1 and Ge2, a coarser mesh of k-points may change the gradient by up to a quarter, or by 0.04 × 10²¹ V/m² where it is small.", "Where the asymmetry is near 1, Vzz's sign and axis say little.", "The remaining notes are on the crystal's structure and ground state.", "The crystal lies 11 meV per atom above another structure of this formula, one from OQMD in space group P6/mmm."]}, "run_times": {"this_property": ["r²SCAN single point with electric field gradients (12 atoms, 864 k-points): 93 s on 4 vCPUs (Intel Xeon).", "r²SCAN single point with electric field gradients on a coarser k-mesh as a check (12 atoms, 360 k-points): 99 s on 4 vCPUs (Intel Xeon).", "r²SCAN single point (12 atoms, 360 k-points): 16 s on 16 vCPUs (AMD EPYC).", "Together these used 17 vCPU-minutes."]}}